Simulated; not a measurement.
{"formula": "La(CN2)F", "space_group": "Cmcm", "property": "core-level shift in X-ray photoemission", "of": {"line": "F 1s", "reference": "LiF, in space group 225"}, "method": {"name": "r²SCAN without spin–orbit coupling, with a core electron taken out of one atom in a supercell of 60 atoms, and the valence electrons relaxed (ΔSCF). Our own script subtracts the reference crystal's result", "program": "VASP 6.6.1, with our DFT code and pydefect 0.10.1 for a charged supercell's images", "known_error": "We have set no line of F against a measurement. Counted from the valence band's top, O's line in four ionic oxides came out 1.1 to 1.4 eV too high in our tests, and any such error in the reference's line makes this shift too low, unless this crystal shares it."}, "notes": ["The hole leaves the supercell charged. The screening part includes a correction of +0.54 eV for its periodic images, with the electrons' permittivity of 3.4 to 4.9 that our DFT code gives in r²SCAN.", "Counted from the valence band's top, as the known error's measurements of such crystals are too, a shift tells as much of that top as of the atom's charge. Counted from the Fermi level, as most spectra are, the line would lie higher by up to that top's real distance from the conduction band. The top is r²SCAN's, whose error differs between kinds of state, so a small shift between two crystals with unlike tops may be the functional's.", "The reference is counted from its valence band's top, so the shift is higher than it would be from its Fermi level, by up to its gap. The reference's hole is corrected for its periodic images, and that is subtracted with it.", "A positive shift is a higher binding energy than the reference's. The initial-state part is from the level's depth in the ground state, and the screening part is positive where the hole is screened less well than in the reference. Satellites, vibrations and surfaces are left out.", "The level's depth is from the crystal's own cell, and the screening part from two runs of the supercell with the same settings, with the hole and without. There the hole's atom is a species of its own, and the others may have softer PAW files.", "The reference was calculated at its measured structure.", "The remaining notes are on the crystal's structure and ground state.", "The gap in r²SCAN is typically 20 to 30% too narrow, by our tests."], "structure": {"cell": {"a": 3.877, "b": 8.736, "c": 7.84}, "sites": [["La", "4c", 0, 0.2774, 0.25], ["C", "4a", 0, 0, 0], ["N", "8f", 0, 0.1316, 0.5525], ["F", "4c", 0, 0.5822, 0.25]], "relaxed_in": "r²SCAN", "starting_structure": "a calculated one from the Materials Project"}, "values": {"binding_energy_shift_eV": 1.46, "initial_state_part_eV": 3.1, "screening_part_eV": -1.65, "counted_from": "the valence band's top", "reference_counted_from": "the valence band's top"}, "ground_state": {"method": "r²SCAN", "program": "our DFT code", "energy_above_hull_meV_per_atom": 0, "magnetic_order": "none"}, "notes_on_the_results": {"notes": ["Only the shift is given, since we have no measured line of the reference to set a scale."]}, "run_times": {"this_property": ["Our DFT code, r²SCAN DFPT permittivity and Born charges with their ground state (10 atoms, 80 k-points, further k-points of its own for the field's response): 11 s on 16 vCPUs (AMD EPYC).", "pydefect, image-charge correction, 2 runs: 2 s each on 4 vCPUs (AMD EPYC).", "Our DFT code, r²SCAN DFPT permittivity and Born charges with their ground state (2 atoms, 8×8×8 k-mesh, further k-points of its own for the field's response): 19 s on 4 vCPUs (Intel Xeon).", "Its runs, timed or not, include those on its reference."]}}